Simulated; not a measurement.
{"formula": "Ba6N3H2Cl", "space_group": "P-3m1", "property": "electric field gradients and quadrupole couplings", "method": {"name": "r²SCAN+rVV10", "program": "dft", "known_error": "In our tests on 74 crystals, 83 quadrupole couplings of various elements lay typically 10% from the measured ones, and within 25% four times in five, though small ones can be far off."}, "notes": ["The gradients are for atoms at rest. Vzz is the tensor's principal value of largest size. A coupling is the size of eQVzz/h, for the isotope's tabulated quadrupole moment Q (Stone, IAEA, INDC(NDS)-0833, 2021). A site's number counts its element's sites in the structure's order.", "Our tests had no ²H, and no ¹⁴N in a molecule. Where water or a CH₃, NH₃ or NH₄ group turns, a measured coupling is an average, and can be far smaller.", "The remaining notes are on the crystal's structure and ground state.", "The gap in r²SCAN+rVV10 is typically 20 to 30% too narrow, by our tests."], "structure": {"cell": {"a": 4.016, "c": 21.277}, "sites": [["Ba", "2c", 0, 0, 0.2496], ["Ba", "2d", "1/3", "2/3", 0.0701], ["Ba", "2d", "1/3", "2/3", 0.6103], ["N", "1a", 0, 0, 0], ["N", "2d", "1/3", "2/3", 0.3202], ["H", "2d", "1/3", "2/3", 0.8401], ["Cl", "1b", 0, 0, 0.5]], "relaxed_in": "r²SCAN+rVV10", "starting_structure": "a calculated one, made by putting other elements into a structure from the Materials Project or the Crystallography Open Database and relaxing it with the learned potential PET-OMat"}, "values": {"sites": {"Ba1": {"Vzz_1e21_V_per_m2": 3.02, "asymmetry": 0.0, "isotope": "137Ba", "quadrupole_coupling_size_MHz": 17.2, "highest_NQR_line_MHz": 8.61}, "Ba2": {"Vzz_1e21_V_per_m2": 3.28, "asymmetry": 0.0, "isotope": "137Ba", "quadrupole_coupling_size_MHz": 18.7, "highest_NQR_line_MHz": 9.37}, "Ba3": {"Vzz_1e21_V_per_m2": -2.0, "asymmetry": 0.0, "isotope": "137Ba", "quadrupole_coupling_size_MHz": 11.4, "highest_NQR_line_MHz": 5.71}, "N1": {"Vzz_1e21_V_per_m2": 0.42, "asymmetry": 0.0, "isotope": "14N", "quadrupole_coupling_size_MHz": 0.207, "highest_NQR_line_MHz": 0.156}, "N2": {"Vzz_1e21_V_per_m2": 0.65, "asymmetry": 0.0, "isotope": "14N", "quadrupole_coupling_size_MHz": 0.32, "highest_NQR_line_MHz": 0.24}, "H": {"Vzz_1e21_V_per_m2": 0.033, "asymmetry": 0.0, "isotope": "2H", "quadrupole_coupling_size_MHz": 0.0023, "highest_NQR_line_MHz": 0.0017}, "Cl": {"Vzz_1e21_V_per_m2": 1.46, "asymmetry": 0.0, "Vzz_axis": "along c", "isotope": "35Cl", "quadrupole_coupling_size_MHz": 2.88, "highest_NQR_line_MHz": 1.44}}}, "ground_state": {"method": "r²SCAN+rVV10", "program": "dft", "energy_above_hull_meV_per_atom": 14, "magnetic_order": "none"}, "notes_on_the_results": {"notes": ["By Löwdin's projections, Cl's p orbital along the axis of Vzz holds 1.80 electrons, and the two across it 1.84 each on average. These counts move charge from anions to cations, so they compare only between sites with like neighbours, and to about 0.03 electron. In our tests an imbalance of under 0.2 electron followed the gradient poorly."]}, "run_times": {"this_property": ["r²SCAN+rVV10 single point with electric field gradients (12 atoms, 162 k-points): 26 s on 4 vCPUs (Intel Xeon).", "r²SCAN+rVV10 single point (12 atoms, 162 k-points): 30 s on 4 vCPUs (Intel Xeon).", "Together these used 3.7 vCPU-minutes."]}}